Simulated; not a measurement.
{"formula": "CoPt4", "space_group": "I4/m", "property": "Bader charges", "method": {"name": "r²SCAN, with Bader's analysis of the density", "program": "our DFT code", "known_error": "In our tests on over 100 crystals, our DFT code's and VASP's mean charges of an element differed by 0.01 e in the median, and by about 0.3 e at most, in perchlorates, where our DFT code's match a calculation with all the electrons."}, "notes": ["A Bader charge is not an oxidation state: in a salt it's usually smaller, and in an alloy it also counts how the atoms share the space.", "Our own script averages the atoms' charges, and gives any maximum of the density on a bond between two like atoms of a non-metal or metalloid to those atoms.", "Electrons between the atoms, as in an electride, count as an atom's unless the density has a maximum there.", "The values leave out spin–orbit coupling.", "The remaining notes are on the crystal's structure and ground state.", "r²SCAN puts the magnetic metals Cr, Fe and Co too low in energy beside many of their compounds, so one that has been made can seem unstable, most of all where that element is among its competing phases.", "r²SCAN can give a metal moments that are too large, or that the real one lacks, and can choose the wrong order."], "caution": "The crystal's structure or ground state is in some doubt; see the notes after the results.", "structure": {"cell": {"a": 6.136, "c": 3.897}, "sites": [["Co", "2a", 0, 0, 0], ["Pt", "8h", 0.2023, 0.3966, 0]], "relaxed_in": "r²SCAN", "starting_structure": "a calculated one from the Alexandria database"}, "values": {"mean_charges_e": {"Co": 0.74, "Pt": -0.18}, "mean_basin_volumes_Å3": {"Co": 9.9, "Pt": 15.9}}, "ground_state": {"method": "r²SCAN", "program": "our DFT code", "energy_above_hull_meV_per_atom": 38, "magnetic_order": "ferromagnetic"}, "notes_on_the_results": {"notes": ["The remaining notes are on the crystal's structure and ground state.", "Another structure of this formula, one from Alexandria in space group I4/mmm, lies 5 meV per atom below the crystal."]}, "run_times": {"this_property": ["Our DFT code, r²SCAN single point with Bader charges (5 atoms, 1,215 k-points, spin-polarised): 73 s on 4 vCPUs (AMD EPYC)."]}}